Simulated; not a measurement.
{"formula": "PdIn10S10", "space_group": "Pbam", "property": "relaxed structure and formation energy", "method": {"name": "r²SCAN+rVV10", "program": "dft"}, "notes": ["A learned potential took the relaxation's first steps, and DFT finished it. No distortion of lower symmetry was looked for, except any that an order of spins or orbitals brings, so the crystal may be unstable against one.", "The hull is built from a list of measured and predicted phases of these elements, in the same method. Most of those were relaxed by a learned potential and then loosely by DFT, which in a few left the potential's cell as it was.", "In our tests the cohesive energies of 22 transition metals missed by 0.4 eV per atom on average, and a compound carries its elements' errors in proportion.", "A label such as In1 counts that element's sites, in the structure's order.", "The formation energy is relative to fcc Pd (ferromagnetic in r²SCAN+rVV10, unlike the real metal; the moments lower that metal by about 10 meV per Pd atom), fcc In and orthorhombic S₈.", "Our list of phases has no other structure of this formula, so none was compared."], "caution": "Some of these results are doubtful; see the notes after them.", "structure": {"cell": {"a": 11.431, "b": 11.947, "c": 7.355}, "sites": [["Pd", "2a", 0, 0, 0], ["In", "4f", 0, 0.5, 0.2686], ["In", "4g", 0.1667, 0.1512, 0], ["In", "4h", 0.1422, 0.2199, 0.5], ["In", "8i", 0.1246, 0.907, 0.2493], ["S", "4g", 0.1104, 0.6094, 0], ["S", "4h", 0.075, 0.7679, 0.5], ["S", "4h", 0.2219, 0.0334, 0.5], ["S", "8i", 0.1679, 0.3246, 0.219]], "relaxed_in": "r²SCAN+rVV10", "before_relaxation": {"source": "a calculated one from the Open Quantum Materials Database", "space_group": "Pbam", "cell": {"a": 11.612, "b": 12.127, "c": 7.521}, "sites": [["Pd", "2a", 0, 0, 0], ["In", "4f", 0, 0.5, 0.2569], ["In", "4g", 0.1663, 0.1521, 0], ["In", "4h", 0.1431, 0.2189, 0.5], ["In", "8i", 0.1245, 0.9093, 0.2518], ["S", "4g", 0.1112, 0.6091, 0], ["S", "4h", 0.0724, 0.772, 0.5], ["S", "4h", 0.2233, 0.033, 0.5], ["S", "8i", 0.17, 0.3223, 0.2205]]}}, "values": {"formation_energy_eV_per_atom": -0.663, "energy_above_hull_meV_per_atom": 49, "cohesive_energy_eV_per_atom": 3.6, "band_gap_eV": 0.12, "gap_is_direct": true, "least_direct_gap_eV": 0.12, "density_g_per_cm3": 5.21, "volume_Å3_per_atom": 23.91, "magnetic_order": "none", "dimensions_of_bonding": 3, "is_polar": false, "nearest_neighbours_Å": {"In–S": 2.41, "Pd–In": 2.57}, "neighbours": {"Pd": "6 In (4 at 2.57 and 2 at 2.63 Å) [octahedron, angles 84 to 96°]", "In1": "4 S (2 at 2.68 and 2 at 2.86 Å) and 1 In at 3.40 Å [InS₄, all to one side, with angles of 82, 85, 87 and 165°]", "In2": "3 S (1 at 2.60 and 2 at 2.62 Å) and 1 Pd at 2.63 Å [InS₃, with angles of 76 and 98°]", "In3": "5 S (4 at 2.41 to 2.49 and 1 at 3.28 Å)", "In4": "3 S (1 at 2.55, 1 at 2.58 and 1 at 2.63 Å) and 1 Pd at 2.57 Å [InS₃, with angles of 84, 88 and 91°]", "S1": "3 In (1 at 2.60 and 2 at 2.68 Å)", "S2": "4 In (1 at 2.49, 2 at 2.55 and 1 at 3.28 Å)", "S3": "3 In (1 at 2.41 and 2 at 2.63 Å)", "S4": "4 In at 2.43 to 2.86 Å"}, "lowest_mixture_of_other_formulas": [{"formula": "InS", "space_group": "Pnnm", "share_of_atoms": 0.524, "formation_energy_eV_per_atom": -0.706, "structure_is_from": "the Materials Project"}, {"formula": "In2S3", "space_group": "I4_1/amd", "share_of_atoms": 0.357, "formation_energy_eV_per_atom": -0.772, "structure_is_from": "the Materials Project"}, {"formula": "Pd2In3", "space_group": "P-3m1", "share_of_atoms": 0.119, "formation_energy_eV_per_atom": -0.558, "structure_is_from": "the Materials Project"}], "energy_above_that_mixture_meV_per_atom": 49}, "notes_on_the_results": {"notes": ["With a gap as narrow as this crystal's, r²SCAN+rVV10 can put the wrong valley lowest, as it does in Ge.", "Through its 3 to 5 S, each In shares edges with 0 to 2 In, and corners with 4 to 10 In (In–S–In 97 to 173°). That count leaves out Pd.", "No moments survive from a start with parallel spins.", "The band gap is direct, at the zone-boundary point k = (0, 0, 0.5). Here k is in the reciprocal axes of the conventional cell.", "In r²SCAN+rVV10, a gap as narrow as this crystal's is often half the real one, or less."], "on_the_method": {"known_error": "On compounds with a large volume per atom in our tests, it missed measured formation enthalpies by 0.06 eV per atom and volumes by 1.7% on average. Its competing phases and elements may have used any of our builds. Put on one zero, their energies agreed within 0.13 meV per atom in nine of ten, but about one magnetic run in fifty ended in another state."}}, "run_times": {"relaxation_and_ground_state": ["The learned potential PET-MAD, first guess at the structure, which DFT may not use (42 atoms): 11 s on 4 vCPUs (Intel Xeon).", "r²SCAN+rVV10 single point, 5 runs (42 atoms): from 16 s (16 k-points, spin-polarised, light settings) to 27 s (64 k-points) on 16 vCPUs (AMD EPYC), summing to 1.8 min.", "r²SCAN+rVV10 relaxation (42 atoms, 24 k-points, 7 steps): 38 s on 16 vCPUs (AMD EPYC).", "r²SCAN+rVV10 single point with band energies, 2 runs (42 atoms, 24 k-points): 15 s (bands at 8 k-points) and 20 s (bands at 36 k-points) on 16 vCPUs (AMD EPYC).", "Together these used 48 vCPU-minutes."]}}